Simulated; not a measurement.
{"formula": "Ca3SeO6", "space_group": "R-3", "property": "band gap under pressure", "method": {"name": "r²SCAN, from cells of slightly less and more volume with the shape and atoms relaxed, at 0 K", "program": "dft", "known_error": "In our tests of r²SCAN on nine mostly stiff crystals without moments, the gap's dE/d ln V was on average 1.0 eV from the measured one and its dE/dP 7 meV per GPa, though a soft crystal's error per GPa can be many times that."}, "notes": ["The remaining notes are on the crystal's structure and ground state.", "The gap in r²SCAN is typically 20 to 30% too narrow, by our tests."], "values": {"gap_slope_with_pressure_meV_per_GPa": 54.8, "gap_slope_with_log_volume_eV": -6.41, "least_direct_gap_slope_with_log_volume_eV": -7.1, "hydrostatic_bulk_modulus_GPa": 117}, "structure": {"cell": {"a": 9.181, "c": 10.778}, "sites": [["Ca", "18f", 0.0391, 0.2689, 0.2072], ["Se", "3a", 0, 0, 0], ["Se", "3b", 0, 0, 0.5], ["O", "18f", 0.026, 0.1716, 0.9016], ["O", "18f", 0.0264, 0.1768, 0.4063]], "relaxed_in": "r²SCAN", "starting_structure": "a calculated one from the Alexandria database"}, "ground_state": {"method": "r²SCAN", "program": "dft", "energy_above_hull_meV_per_atom": 28, "band_gap_eV": 2.99, "magnetic_order": "none"}, "notes_on_the_results": {"notes": ["With 2% less and more volume (steps of 0.02 in ln V), and the shape and atoms relaxed, the pressure changes by +2.44 and −2.24 GPa, which is a bulk modulus of 117 GPa. Each 1% of volume changes a by 0.30% and c by 0.40%.", "The r²SCAN gap changes by +129 meV when squeezed and by −127 meV when stretched, so dE/d ln V is −6.41 eV and dE/dP is 54.8 meV per GPa.", "The least direct gap changes by +143 meV when squeezed and by −141 meV when stretched, so its dE/d ln V is −7.10 eV and its dE/dP is 60.7 meV per GPa.", "The remaining notes are on the crystal's structure and ground state.", "Another structure of this formula, one built by analogy with a form of Ca₃TeO₆, in space group P2_1/c, lies 18 meV per atom below the crystal."]}, "run_times": {"this_property": ["r²SCAN relaxation in a fixed cell, 5 runs (20 atoms, 160 k-points): from 10 s (1 step) to 16 s (4 steps) on 16 vCPUs (AMD EPYC), summing to 65 s.", "r²SCAN single point with band energies, 3 runs (20 atoms, 54 k-points, bands at 39 k-points): 8 to 10 s each on 16 vCPUs (AMD EPYC), summing to 27 s.", "Together these used 25 vCPU-minutes."]}}